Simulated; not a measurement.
{"formula": "YMn3Si2", "space_group": "C2/m", "property": "orbital make-up of the electronic states", "method": {"name": "r²SCAN, with Löwdin's projections of the states", "program": "our DFT code", "known_error": "In our tests on 61 crystals, our DFT code and VASP agreed within 0.05 eV on a centre and 1 point on a share nine times in ten, but another choice of orbitals often changes a share by 10 to 60% of itself, and typically moves a centre by 0.1 eV, or by 0.3 for an early metal's d and 0.7 for a metal's p."}, "notes": ["Our DFT code projects the states on free atoms' orbitals, made orthogonal by Löwdin's method, and our own script averages over energy, so counts and shares are approximate.", "A shell's centre is the mean energy of the middle 80% of its filled states, over all its element's atoms, and its marks are the means around their 10% and 90% points. Its count includes its share of the bonds, so a formally empty shell has one too.", "Energies are from the Fermi level, and states are counted down to −12 eV, or −17 for Y 4d and Si 3p. A shell may have gaps between its marks, so its centre is a mean and needn't be a level. Weight in a distant band can pull a mark far out, and the centre too.", "Densities of states are of both spins, and are converged to about 5%, except beside narrow peaks and in dips. Those at the Fermi level are averaged over about 0.1 eV, so beside a steep edge they take in its tail.", "The rest of the states lies in shells that aren't named, such as most elements' outer s, or in no orbital, as between the atoms. Most metals' empty p shells aren't projected on, so their neighbours' counts and shares take in part of that weight.", "The d shell of Y is wide enough to take in part of the neighbours' states, so its weight in the filled states and at the Fermi level can be too high.", "The remaining notes are on the crystal's structure and ground state.", "r²SCAN can give a metal moments that are too large, or that the real one lacks, and can choose the wrong order.", "r²SCAN's large moments on Mn made several metals' volumes over 5% too large in our tests."], "values": {"filled_shells": {"Y 4d": {"electrons_per_atom": 2.2, "centre_eV": -2.44, "lower_mark_eV": -7.2, "upper_mark_eV": -0.3}, "Mn 3d": {"electrons_per_atom": 5.7, "centre_eV": -2.75, "lower_mark_eV": -4.5, "upper_mark_eV": -0.8}, "Si 3p": {"electrons_per_atom": 3.3, "centre_eV": -3.34, "lower_mark_eV": -5.8, "upper_mark_eV": -1.1}}, "states_at_the_fermi_level_per_eV_per_atom": 0.68, "mean_states_per_eV_per_atom_in_ranges_from_the_fermi_level": {"−1.5 to 0 eV": 0.6, "−0.3 to 0 eV": 0.63, "0 to 0.3 eV": 0.53, "0 to 1.5 eV": 0.66}, "shares_at_the_fermi_level_percent": {"Mn 3d": 60, "Y 4d": 18, "Si 3p": 11, "the rest": 11}, "states_at_the_fermi_level_per_eV_per_atom_of_its_element": {"Y 4d": 0.73, "Mn 3d": 0.82, "Si 3p": 0.22}}, "structure": {"cell": {"a": 14.846, "b": 3.933, "c": 7.442, "beta": 116.15}, "sites": [["Y", "4i", 0.1484, 0, 0.0647], ["Mn", "4i", 0.0439, 0, 0.3797], ["Mn", "4i", 0.3103, 0, 0.5396], ["Mn", "4i", 0.4109, 0, 0.3333], ["Si", "4i", 0.1942, 0, 0.6969], ["Si", "4i", 0.4777, 0, 0.8262]], "relaxed_in": "r²SCAN", "starting_structure": "a calculated one from the Alexandria database"}, "ground_state": {"method": "r²SCAN", "program": "our DFT code", "energy_above_hull_meV_per_atom": 44, "magnetic_order": "antiferromagnetic"}, "notes_on_the_results": {"notes": ["Within 1.5 eV of the Fermi level the density of states, per eV and atom and averaged over about 0.1 eV, is highest (0.83) at the upper end of that range. Within 1.5 eV of the Fermi level it is lowest (0.34) at +0.25 eV."]}, "run_times": {"this_property": ["Our DFT code, r²SCAN single point with density of states (12 atoms, 600 k-points, 2,890-point k-mesh for the density of states, spin-polarised): 5.8 min on 16 vCPUs (AMD EPYC)."]}}